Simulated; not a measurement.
{"series": "Cl on O in α-Ga₂O₃", "what_changes": "the dopant's concentration, and with it the shape of its ordered array", "about": "These values are gathered from the members' own records, and the series may have further members that aren't given here. A pair of members is compared in the methods that have both. The methods disagree on it if two put it in opposite orders, each by more than any stated margin, and it's otherwise too close to tell if one is within that margin. Signs are counted likewise. A percentage is null where the mean size is within the margin. Agreement between methods doesn't show that they're right.", "quantities": [{"quantity": "free electrons for each dopant, with holes negative", "methods_and_checks": ["Plane-wave PAW calculations in VASP 6.6.1 (our patched build) of ordered supercells with the undoped lattice, on r²SCAN's structures (with rVV10 in a layered host), with no spin–orbit coupling. Our own script unfolds their bands onto the host's."], "members": [{"member": "1.04% of the O sites (6.5×10²⁰ cm⁻³)", "r²SCAN": 1.0, "TASK": 1.0, "LAK": 1.0}, {"member": "2.08% of the O sites (1.3×10²¹ cm⁻³)", "HSE06": 1.0, "r²SCAN": 1.0, "TASK": 1.0, "LAK": 1.0}, {"member": "4.17% of the O sites (2.6×10²¹ cm⁻³)", "HSE06": 1.0, "r²SCAN": 1.0, "TASK": 1.0, "LAK": 1.0}], "agreement": {"margin": 0.15, "all methods": {"on_each_member's_sign": {"agree": 3, "disagree": 0}, "on_each_pair's_order": {"agree": 0, "disagree": 0, "too_close_to_tell": 3}}, "TASK against r²SCAN": {"on_each_member's_sign": {"agree": 3, "disagree": 0}, "on_each_pair's_order": {"agree": 0, "disagree": 0, "too_close_to_tell": 3}, "mean_difference": 0.0, "mean_absolute_difference_as_percent_of_the_mean_size": 0.0, "mean_absolute_difference_in_changes_between_members_as_percent_of_their_mean_size": null}, "LAK against r²SCAN": {"on_each_member's_sign": {"agree": 3, "disagree": 0}, "on_each_pair's_order": {"agree": 0, "disagree": 0, "too_close_to_tell": 3}, "mean_difference": 0.0, "mean_absolute_difference_as_percent_of_the_mean_size": 0.0, "mean_absolute_difference_in_changes_between_members_as_percent_of_their_mean_size": null}, "HSE06 against r²SCAN": {"on_each_member's_sign": {"agree": 2, "disagree": 0}, "on_each_pair's_order": {"agree": 0, "disagree": 0, "too_close_to_tell": 1}, "mean_difference": 0.0, "mean_absolute_difference_as_percent_of_the_mean_size": 0.0, "mean_absolute_difference_in_changes_between_members_as_percent_of_their_mean_size": null}}}, {"quantity": "the change in the gap between the host's band edges, at the undoped lattice, in eV", "methods_and_checks": ["Plane-wave PAW calculations in VASP 6.6.1 (our patched build) of ordered supercells with the undoped lattice, on r²SCAN's structures (with rVV10 in a layered host), with no spin–orbit coupling. Our own script unfolds their bands onto the host's. None of these functionals has the carriers' dynamical screening, which narrows a real doped crystal's gap, and only the hybrid has part of their exchange. The gap's narrowing by carriers missed our check: for Si in β-Ga₂O₃ and Zn in GaAs, HSE06 gave only about 12% of that inferred from measurements, and the meta-GGAs about 5%. For 11 isovalent dopants in tetrahedral hosts and In₂O₃, HSE06's change of gap, with the lattice free, always had the measured sign, and a median error of 0.02 eV, or 18% (15 to 34% in the meta-GGAs). It missed our check on the differences between one host's dopants. The array's shape matters. For 147 dopants in two shapes of cell, scaled to one concentration, r²SCAN's change of gap differed by a median of 0.012 eV (28% of it), and for one in ten by over 0.04 eV, or more than its own size. The edges are the host's own, at 0.45 of the way from Γ to X and at Γ, and each is the mean of any states that the dopant splits, at one k-point of the cell. Its own states, a split-off one or another valley may lie further into the gap."], "members": [{"member": "1.04% of the O sites (6.5×10²⁰ cm⁻³)", "r²SCAN": 0.014, "TASK": 0.002, "LAK": 0.019}, {"member": "2.08% of the O sites (1.3×10²¹ cm⁻³)", "HSE06": -0.093, "r²SCAN": 0.029, "TASK": 0.003, "LAK": 0.039}, {"member": "4.17% of the O sites (2.6×10²¹ cm⁻³)", "HSE06": -0.165, "r²SCAN": 0.051, "TASK": 0.001, "LAK": 0.069}], "agreement": {"margin": 0.01, "all methods": {"on_each_member's_sign": {"agree": 0, "disagree": 2, "too_close_to_tell": 1}, "on_each_pair's_order": {"agree": 0, "disagree": 1, "too_close_to_tell": 2}}, "TASK against r²SCAN": {"on_each_member's_sign": {"agree": 0, "disagree": 0, "too_close_to_tell": 3}, "on_each_pair's_order": {"agree": 0, "disagree": 0, "too_close_to_tell": 3}, "mean_difference": -0.0293, "mean_absolute_difference_as_percent_of_the_mean_size": 93.6, "mean_absolute_difference_in_changes_between_members_as_percent_of_their_mean_size": 102.7}, "LAK against r²SCAN": {"on_each_member's_sign": {"agree": 3, "disagree": 0}, "on_each_pair's_order": {"agree": 3, "disagree": 0}, "mean_difference": 0.011, "mean_absolute_difference_as_percent_of_the_mean_size": 35.1, "mean_absolute_difference_in_changes_between_members_as_percent_of_their_mean_size": 35.1}, "HSE06 against r²SCAN": {"on_each_member's_sign": {"agree": 0, "disagree": 2}, "on_each_pair's_order": {"agree": 0, "disagree": 1}, "mean_difference": -0.169, "mean_absolute_difference_as_percent_of_the_mean_size": 422.5, "mean_absolute_difference_in_changes_between_members_as_percent_of_their_mean_size": 427.3}}}, {"quantity": "the change in the gap once the lattice is free, in eV", "methods_and_checks": ["Plane-wave PAW calculations in VASP 6.6.1 (our patched build) of ordered supercells with the undoped lattice, on r²SCAN's structures (with rVV10 in a layered host), with no spin–orbit coupling. Our own script unfolds their bands onto the host's. None of these functionals has the carriers' dynamical screening, which narrows a real doped crystal's gap, and only the hybrid has part of their exchange. The gap's narrowing by carriers missed our check: for Si in β-Ga₂O₃ and Zn in GaAs, HSE06 gave only about 12% of that inferred from measurements, and the meta-GGAs about 5%. For 11 isovalent dopants in tetrahedral hosts and In₂O₃, HSE06's change of gap, with the lattice free, always had the measured sign, and a median error of 0.02 eV, or 18% (15 to 34% in the meta-GGAs). It missed our check on the differences between one host's dopants. The array's shape matters. For 147 dopants in two shapes of cell, scaled to one concentration, r²SCAN's change of gap differed by a median of 0.012 eV (28% of it), and for one in ten by over 0.04 eV, or more than its own size. The edges are the host's own, at 0.45 of the way from Γ to X and at Γ, and each is the mean of any states that the dopant splits, at one k-point of the cell. Its own states, a split-off one or another valley may lie further into the gap. To that is added the undoped host's change of gap, in r²SCAN, under the strain that would free the doped cell."], "members": [{"member": "1.04% of the O sites (6.5×10²⁰ cm⁻³)", "r²SCAN": -0.116, "TASK": -0.128, "LAK": -0.11}, {"member": "2.08% of the O sites (1.3×10²¹ cm⁻³)", "HSE06": -0.352, "r²SCAN": -0.23, "TASK": -0.256, "LAK": -0.22}, {"member": "4.17% of the O sites (2.6×10²¹ cm⁻³)", "HSE06": -0.681, "r²SCAN": -0.465, "TASK": -0.515, "LAK": -0.447}], "agreement": {"margin": 0.01, "all methods": {"on_each_member's_sign": {"agree": 3, "disagree": 0}, "on_each_pair's_order": {"agree": 3, "disagree": 0}}, "TASK against r²SCAN": {"on_each_member's_sign": {"agree": 3, "disagree": 0}, "on_each_pair's_order": {"agree": 3, "disagree": 0}, "mean_difference": -0.0293, "mean_absolute_difference_as_percent_of_the_mean_size": 10.9, "mean_absolute_difference_in_changes_between_members_as_percent_of_their_mean_size": 10.9}, "LAK against r²SCAN": {"on_each_member's_sign": {"agree": 3, "disagree": 0}, "on_each_pair's_order": {"agree": 3, "disagree": 0}, "mean_difference": 0.0113, "mean_absolute_difference_as_percent_of_the_mean_size": 4.2, "mean_absolute_difference_in_changes_between_members_as_percent_of_their_mean_size": 3.4}, "HSE06 against r²SCAN": {"on_each_member's_sign": {"agree": 2, "disagree": 0}, "on_each_pair's_order": {"agree": 1, "disagree": 0}, "mean_difference": -0.169, "mean_absolute_difference_as_percent_of_the_mean_size": 48.6, "mean_absolute_difference_in_changes_between_members_as_percent_of_their_mean_size": 40.0}}}, {"quantity": "the Fermi level's depth into the conduction band, in eV", "methods_and_checks": ["Plane-wave PAW calculations in VASP 6.6.1 (our patched build) of ordered supercells with the undoped lattice, on r²SCAN's structures (with rVV10 in a layered host), with no spin–orbit coupling. Our own script unfolds their bands onto the host's. The rise of the absorption edge, or of the Fermi level over the valence edge, missed our check: for 10 donors in oxides and GaN, HSE06's was always above the measured one, by a median of 0.24 eV, or 82%, and the meta-GGAs' by 0.23 to 0.29 eV. It had the right order in 39 of the 41 pairs of one lab's samples that differ by over 0.05 eV. Between two shapes of cell, for 120 donors and acceptors in r²SCAN, the dopant's effect on the Fermi level differed by a median of 0.006 eV (2% of its depth), and for one in ten by over 0.04 eV (9%). Its effect on the mass differed by under 4% of the mass for nine in ten."], "members": [{"member": "1.04% of the O sites (6.5×10²⁰ cm⁻³)", "r²SCAN": 0.88, "TASK": 0.821, "LAK": 0.86}, {"member": "2.08% of the O sites (1.3×10²¹ cm⁻³)", "HSE06": 1.323, "r²SCAN": 1.272, "TASK": 1.203, "LAK": 1.248}, {"member": "4.17% of the O sites (2.6×10²¹ cm⁻³)", "HSE06": 1.878, "r²SCAN": 1.761, "TASK": 1.681, "LAK": 1.738}], "agreement": {"margin": 0.03, "all methods": {"on_each_member's_sign": {"agree": 3, "disagree": 0}, "on_each_pair's_order": {"agree": 3, "disagree": 0}}, "TASK against r²SCAN": {"on_each_member's_sign": {"agree": 3, "disagree": 0}, "on_each_pair's_order": {"agree": 3, "disagree": 0}, "mean_difference": -0.0693, "mean_absolute_difference_as_percent_of_the_mean_size": 5.3, "mean_absolute_difference_in_changes_between_members_as_percent_of_their_mean_size": 2.4}, "LAK against r²SCAN": {"on_each_member's_sign": {"agree": 3, "disagree": 0}, "on_each_pair's_order": {"agree": 3, "disagree": 0}, "mean_difference": -0.0223, "mean_absolute_difference_as_percent_of_the_mean_size": 1.7, "mean_absolute_difference_in_changes_between_members_as_percent_of_their_mean_size": 0.5}, "HSE06 against r²SCAN": {"on_each_member's_sign": {"agree": 2, "disagree": 0}, "on_each_pair's_order": {"agree": 1, "disagree": 0}, "mean_difference": 0.084, "mean_absolute_difference_as_percent_of_the_mean_size": 5.5, "mean_absolute_difference_in_changes_between_members_as_percent_of_their_mean_size": 13.5}}}, {"quantity": "the electrons' optical mass, in free electron masses", "methods_and_checks": ["Plane-wave PAW calculations in VASP 6.6.1 (our patched build) of ordered supercells with the undoped lattice, on r²SCAN's structures (with rVV10 in a layered host), with no spin–orbit coupling. Our own script unfolds their bands onto the host's. The masses missed our check against measured plasma energies: for 10 pairs of host and dopant, HSE06's median error was 32%, and the meta-GGAs' 19 to 34%. In HSE06, Mo in In₂O₃ got no mass, and counts as a miss. P in Ge was within 1%, Sn in In₂O₃ about 10% too light, C in GaAs 45% too heavy, and Nb in SrTiO₃ 65% too light. Two labs' masses for Al in ZnO themselves differ by a factor of 1.8. Between two shapes of cell, for 120 donors and acceptors in r²SCAN, the dopant's effect on the Fermi level differed by a median of 0.006 eV (2% of its depth), and for one in ten by over 0.04 eV (9%). Its effect on the mass differed by under 4% of the mass for nine in ten."], "members": [{"member": "1.04% of the O sites (6.5×10²⁰ cm⁻³)", "r²SCAN": 0.374, "TASK": 0.389, "LAK": 0.378}, {"member": "2.08% of the O sites (1.3×10²¹ cm⁻³)", "HSE06": 0.414, "r²SCAN": 0.44, "TASK": 0.449, "LAK": 0.441}, {"member": "4.17% of the O sites (2.6×10²¹ cm⁻³)", "HSE06": 0.506, "r²SCAN": 0.555, "TASK": 0.562, "LAK": 0.551}], "agreement": {"margin": 0.04, "all methods": {"on_each_member's_sign": {"agree": 3, "disagree": 0}, "on_each_pair's_order": {"agree": 3, "disagree": 0}}, "TASK against r²SCAN": {"on_each_member's_sign": {"agree": 3, "disagree": 0}, "on_each_pair's_order": {"agree": 3, "disagree": 0}, "mean_difference": 0.0103, "mean_absolute_difference_as_percent_of_the_mean_size": 2.3, "mean_absolute_difference_in_changes_between_members_as_percent_of_their_mean_size": 4.4}, "LAK against r²SCAN": {"on_each_member's_sign": {"agree": 3, "disagree": 0}, "on_each_pair's_order": {"agree": 3, "disagree": 0}, "mean_difference": 0.000333, "mean_absolute_difference_as_percent_of_the_mean_size": 0.7, "mean_absolute_difference_in_changes_between_members_as_percent_of_their_mean_size": 4.4}, "HSE06 against r²SCAN": {"on_each_member's_sign": {"agree": 2, "disagree": 0}, "on_each_pair's_order": {"agree": 1, "disagree": 0}, "mean_difference": -0.0375, "mean_absolute_difference_as_percent_of_the_mean_size": 7.5, "mean_absolute_difference_in_changes_between_members_as_percent_of_their_mean_size": 20.0}}}, {"quantity": "the electrons' optical mass over that of the undoped host's rigid bands with as many, less one, in %", "methods_and_checks": ["Plane-wave PAW calculations in VASP 6.6.1 (our patched build) of ordered supercells with the undoped lattice, on r²SCAN's structures (with rVV10 in a layered host), with no spin–orbit coupling. Our own script unfolds their bands onto the host's. Between two shapes of cell, for 120 donors and acceptors in r²SCAN, the dopant's effect on the Fermi level differed by a median of 0.006 eV (2% of its depth), and for one in ten by over 0.04 eV (9%). Its effect on the mass differed by under 4% of the mass for nine in ten."], "members": [{"member": "1.04% of the O sites (6.5×10²⁰ cm⁻³)", "r²SCAN": 0.0, "TASK": 0.0, "LAK": 0.0}, {"member": "2.08% of the O sites (1.3×10²¹ cm⁻³)", "HSE06": -2.0, "r²SCAN": 1.0, "TASK": 1.0, "LAK": 1.0}, {"member": "4.17% of the O sites (2.6×10²¹ cm⁻³)", "HSE06": -1.0, "r²SCAN": 3.0, "TASK": 4.0, "LAK": 3.0}], "agreement": {"margin": 8.0, "all methods": {"on_each_member's_sign": {"agree": 0, "disagree": 0, "too_close_to_tell": 3}, "on_each_pair's_order": {"agree": 0, "disagree": 0, "too_close_to_tell": 3}}, "TASK against r²SCAN": {"on_each_member's_sign": {"agree": 0, "disagree": 0, "too_close_to_tell": 3}, "on_each_pair's_order": {"agree": 0, "disagree": 0, "too_close_to_tell": 3}, "mean_difference": 0.333, "mean_absolute_difference_as_percent_of_the_mean_size": null, "mean_absolute_difference_in_changes_between_members_as_percent_of_their_mean_size": null}, "LAK against r²SCAN": {"on_each_member's_sign": {"agree": 0, "disagree": 0, "too_close_to_tell": 3}, "on_each_pair's_order": {"agree": 0, "disagree": 0, "too_close_to_tell": 3}, "mean_difference": 0.0, "mean_absolute_difference_as_percent_of_the_mean_size": null, "mean_absolute_difference_in_changes_between_members_as_percent_of_their_mean_size": null}, "HSE06 against r²SCAN": {"on_each_member's_sign": {"agree": 0, "disagree": 0, "too_close_to_tell": 2}, "on_each_pair's_order": {"agree": 0, "disagree": 0, "too_close_to_tell": 1}, "mean_difference": -3.5, "mean_absolute_difference_as_percent_of_the_mean_size": null, "mean_absolute_difference_in_changes_between_members_as_percent_of_their_mean_size": null}}}, {"quantity": "the lattice's mean linear strain over the dopants' density, in Å³", "methods_and_checks": ["r²SCAN in VASP 6.6.1 (our patched build): the stress of an ordered supercell, relaxed at the undoped lattice, over the host's stiffness. Against measured lattices, for 17 dopants in Si, Ge, diamond, GaAs, GaSb and two oxides, the median error in the strain over the dopants' density was 0.25 Å³, or 9%, with every sign right, which passed our check. In those oxides, Nb's in SrTiO₃ was 1% too large, and Sn's in In₂O₃ 37% too small. It has no layered host."], "members": [{"member": "1.04% of the O sites (6.5×10²⁰ cm⁻³)", "r²SCAN": 5.99}, {"member": "2.08% of the O sites (1.3×10²¹ cm⁻³)", "r²SCAN": 5.96}, {"member": "4.17% of the O sites (2.6×10²¹ cm⁻³)", "r²SCAN": 5.94}]}]}